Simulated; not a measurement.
{"formula": "CrGe2Br6", "space_group": "C2/m", "property": "effective masses", "method": {"name": "r²SCAN+U+rVV10 without spin–orbit coupling or phonons, as the bare bands' conductivity masses, averaged over each edge's carriers at 300 K", "program": "The DFT code and BoltzTraP2 26.3.1"}, "notes": ["A carrier's mass is the harmonic mean over directions.", "The distance to the next band is the least at one k-point, among the states within 0.1 eV of the edge.", "A density-of-states mass is that of one band with both spins which would hold as many carriers.", "The moments are held in their order, which a real crystal may have lost at 300 K. Another order, even of nearly the same energy, can halve or double a heavy mass.", "Values are capped at 50 mₑ. A heavier mass is only rough, and the interpolation's noise can make it far too light.", "These masses can depend strongly on the U, and with the same U two codes differed by a quarter in one of our tests. Real carriers in such a crystal may hop as small polarons, which are left out.", "Coordinates of k are in the reciprocal axes of the conventional cell.", "The remaining notes are on the crystal's structure and ground state.", "In our tests on five chlorides and bromides, the gap in r²SCAN with a U was up to 1.5 eV too narrow.", "r²SCAN+U+rVV10 can choose the wrong magnetic order, or give one to a crystal that really has none."], "caution": "Some of these results are doubtful; see the notes after them.", "structure": {"cell": {"a": 16.523, "b": 3.974, "c": 7.796, "beta": 94.29}, "sites": [["Cr", "2a", 0, 0, 0], ["Ge", "4i", 0.3352, 0, 0.7067], ["Br", "4i", 0.1525, 0, 0.0117], ["Br", "4i", 0.1498, 0, 0.5231], ["Br", "4i", 0.4921, 0, 0.7562]], "relaxed_in": "r²SCAN+U+rVV10 (U = 1 eV on Cr)", "starting_structure": "a calculated one from the Alexandria database"}, "values": {"electron_mass_mₑ": 1.9, "electron_masses_by_direction_mₑ": {"along a": 0.89, "along b": 2.3, "normal to the ab plane": 32}, "electron_density_of_states_mass_mₑ": 1.9, "effective_density_of_conduction_states_at_300_K_per_cm3": 6.8e+19, "conduction_bottom_at": "Γ", "distance_to_the_next_conduction_band_of_its_spin_eV": 0.82, "distance_to_the_conduction_bottom_of_the_other_spin_eV": 0.71, "hole_mass_mₑ": 3.2, "hole_masses_by_direction_mₑ": {"along b": 2.1, "along c": 2.2, "normal to the bc plane": "over 50"}, "hole_density_of_states_mass_mₑ": 3.5, "effective_density_of_valence_states_at_300_K_per_cm3": 1.6e+20, "valence_top_at": "zone-boundary point k = (0.5, 0.5, 0)", "distance_to_the_next_valence_band_of_its_spin_eV": 0.71, "distance_to_the_valence_top_of_the_other_spin_eV": 1.12}, "ground_state": {"method": "r²SCAN+U+rVV10", "program": "dft", "energy_above_hull_meV_per_atom": 46, "magnetic_order": "ferromagnetic", "kind_of_order_is_decided_in_this_method": false}, "notes_on_the_results": {"notes": ["Holes, whose edge lies at the zone-boundary point k = (0.5, 0.5, 0): 2.08 mₑ along b, 2.22 along c and over 1300 normal to the bc plane, with a harmonic mean of 3.22. Their density-of-states mass, that of one band with both spins which would hold as many carriers as all their valleys do, is 3.48 mₑ. At the edge's own wavevector, the next band of its spin lies 1.18 eV lower. Among the states within 0.1 eV of the edge, that vertical distance falls to about 0.71 eV. The other spin's edge lies about 1.12 eV lower.", "HSE06 puts the conduction bottom at zone-boundary point k = (0, 0, 0.5), so the electrons' masses may differ from these.", "HSE06 puts the valence top at zone-boundary point k = (0, 0, 0.5), so the holes' masses may differ from these.", "The gap of these bands, 1.06 eV, is well under HSE06's, 2.50, but HSE06 can overstate the gaps of such compounds, so either may be the nearer.", "The remaining notes are on the crystal's structure and ground state.", "The crystal's relaxation moved far from the starting structure.", "The magnetic order is undecided, since the lowest states are too close to rank with confidence."], "on_the_method": {"known_error": "We have no test on magnets or on bands as narrow as its holes', whose masses depend strongly on the functional and the U, and whose real carriers often hop as small polarons."}}, "run_times": {"this_property": ["r²SCAN+U+rVV10 single point with band energies, 6 runs (9 atoms, 160 k-points, spin-polarised): from 17 s (bands at 2 k-points) to 38 s (bands at 320 k-points) on 16 vCPUs (Intel Xeon), summing to 2.6 min.", "BoltzTraP2, band interpolation and Boltzmann transport (9 atoms, 2 bands, 589 irreducible k-points): 5 s on 4 vCPUs (Intel Xeon).", "Together these used 43 vCPU-minutes."]}}